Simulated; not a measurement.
{"formula": "ZnO", "space_group": "Pnma", "property": "electric field gradients and quadrupole couplings", "method": {"name": "r²SCAN", "program": "dft", "known_error": "In our tests on 74 crystals, 83 quadrupole couplings of various elements lay typically 10% from the measured ones, and within 25% four times in five, though small ones can be far off."}, "notes": ["The gradients are for atoms at rest. Vzz is the tensor's principal value of largest size. A coupling is the size of eQVzz/h, for the isotope's tabulated quadrupole moment Q (Stone, IAEA, INDC(NDS)-0833, 2021). A site's number counts its element's sites in the structure's order.", "The remaining notes are on the crystal's structure and ground state.", "The gap of an oxide of Zn, Cd, In or tetravalent Sn in r²SCAN is often half the real one."], "caution": "Some of these results are doubtful; see the notes after them.", "values": {"sites": {"Zn1": {"Vzz_1e21_V_per_m2": 8.81, "asymmetry": 0.04, "Vzz_axis": "towards a neighbouring O", "isotope": "67Zn", "quadrupole_coupling_size_MHz": 26.0, "highest_NQR_line_MHz": 7.79}, "Zn2": {"Vzz_1e21_V_per_m2": -1.34, "asymmetry": 0.98, "isotope": "67Zn", "quadrupole_coupling_size_MHz": 3.94, "highest_NQR_line_MHz": 1.05}, "O1": {"Vzz_1e21_V_per_m2": -3.2, "asymmetry": 0.15, "isotope": "17O", "quadrupole_coupling_size_MHz": 1.98, "highest_NQR_line_MHz": 0.592}, "O2": {"Vzz_1e21_V_per_m2": -1.15, "asymmetry": 0.22, "isotope": "17O", "quadrupole_coupling_size_MHz": 0.713, "highest_NQR_line_MHz": 0.212}}}, "structure": {"cell": {"a": 11.366, "b": 3.294, "c": 5.156}, "sites": [["Zn", "4c", 0.0451, 0.25, 0.206], ["Zn", "4c", 0.2088, 0.25, 0.6845], ["O", "4c", 0.0443, 0.25, 0.7865], ["O", "4c", 0.2103, 0.25, 0.299]], "relaxed_in": "r²SCAN", "starting_structure": "a calculated one from the Alexandria database"}, "ground_state": {"method": "r²SCAN", "program": "dft", "energy_above_hull_meV_per_atom": 48, "magnetic_order": "none"}, "notes_on_the_results": {"notes": ["Where the asymmetry is near 1, Vzz's sign and axis say little.", "The remaining notes are on the crystal's structure and ground state.", "The crystal lies 48 meV per atom above another structure of this formula, a measured one (COD 2300450) in space group P6_3mc."]}, "run_times": {"this_property": ["r²SCAN single point with electric field gradients (16 atoms, 216 k-points): 20 s on 4 vCPUs (AMD EPYC)."]}}